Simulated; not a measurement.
{"formula": "SrSeO3", "space_group": "P2_1/m", "property": "point defect", "of": {"defect": "F on O's site", "site": ["O", "2e", 0.8275, 0.25, 0.8899]}, "method": {"name": "r²SCAN supercell at one k-point, searched from several starting structures in PBEsol, corrected for its size, and set against HSE06's band edges", "program": "VASP 6.6.1, with our DFT code for the band edges and the permittivity, and pydefect 0.10.1 for the correction", "known_error": "Twenty donors' levels were 0.15 eV from measured ones on average, but the seven deeper than 0.1 eV were 0.4 off and the worst 1.4; formation energies were 0.5 eV off for Schottky and Frenkel pairs, nearly all in halides, and a like calculation of neutral oxygen vacancies was 0.8 eV off."}, "notes": ["Charges from +1 to −1 were calculated, in a supercell of 60 atoms whose images lie 10.5 Å apart. There, at one mean-value k-point, away from Γ, VASP relaxed twelve defect structures with PBEsol, and then, with r²SCAN, the best at each charge that the defect held. A relaxation stops, often at its first step in the second functional, once it is predicted to gain under 4 meV more in the first or 8 meV in the second, and that gain is counted. One that runs out of steps may have up to 50 meV left. The size correction (after Kumagai and Oba) uses a static permittivity of 7.7 to 18.5 by axis. Of two sites it is on the one that is lowest at a charge of +1, by 0.27 eV in PBEsol. Its other charges were started only there, and on another site its levels may differ.", "The remaining notes are on the crystal's structure and ground state.", "The gap in r²SCAN is typically 20 to 30% too narrow, by our tests."], "caution": "Some of these results are doubtful; see the notes after them.", "structure": {"cell": {"a": 4.469, "b": 5.476, "c": 6.55, "beta": 107.23}, "sites": [["Sr", "2e", 0.1563, 0.25, 0.2997], ["Se", "2e", 0.4326, 0.25, 0.8422], ["O", "2e", 0.8275, 0.25, 0.8899], ["O", "4f", 0.3222, 0.0103, 0.6708]], "relaxed_in": "r²SCAN", "starting_structure": "a measured one from the Crystallography Open Database"}, "values": {"host_band_gap_eV": 5.15, "stable_charges": [1, 0, -1], "transition_levels": [{"charges": "+1/0", "above_valence_band_eV": 2.7, "below_conduction_band_eV": 2.45}, {"charges": "0/-1", "above_valence_band_eV": 2.91, "below_conduction_band_eV": 2.24}], "formation_energy_with_fermi_level_at_valence_band_top_eV": {"+1": -1.0, "0": 1.7, "-1": 4.61}, "formation_energy_with_fermi_level_in_mid_gap_eV": 1.57, "growth_for_these_energies": {"favours_the_defect": "most", "chemical_potentials_from_elements_at_0_K_eV": {"F": -3.03, "O": -1.2}, "in_equilibrium_with": ["elemental Se", "solid SrF₂ from the Materials Project", "solid SrSe₂O₅ from the Materials Project"]}, "unpaired_electrons": {"+1": 0, "0": 1, "-1": 0}, "capture_of_a_carrier": {"charge_before": 0, "captures": "hole", "zero_phonon_line_eV": 2.7, "relaxation_energy_eV": 1.75, "mean_phonon_energy_meV": 37, "huang_rhys_factor": 47.3, "classical_barrier_to_nonradiative_capture_eV": 0.13, "emission_peak_if_radiative_eV": 0.95, "emission_width_at_300_K_eV": 0.77}}, "ground_state": {"method": "r²SCAN", "program": "our DFT code", "energy_above_hull_meV_per_atom": 0, "magnetic_order": "none"}, "notes_on_the_results": {"notes": ["Aligned by the mean electrostatic potential, HSE06's valence-band top lies 0.60 eV below r²SCAN's, and its conduction-band bottom 0.34 eV above r²SCAN's, whose gap is 4.21 eV with the supercell's settings. Unless it is said below, a deep level stays put while those edges move, so its depth changes by that edge's shift.", "At a charge of +1, it has 1 Se at 2.00 Å and 2 Sr at 2.65 to 2.91 Å, where O had 1 Se at 1.70 Å and 2 Sr at 2.65 to 3.02 Å. At a charge of 0, with one unpaired electron and 53% of the atoms' spin on one Se, it has 2 Sr at 2.44 Å, 2 Se at 2.47 to 2.57 Å and 3 O at 2.79 to 2.89 Å, where O had 1 Se at 1.70 Å, 1 O at 2.64 Å and 1 Sr at 2.65 Å, and lies 0.9 Å off the site. At a charge of −1, it has 2 Sr at 2.37 to 2.44 Å, 3 Se at 2.44 to 2.86 Å and 1 O at 2.53 Å, where O had 2 Se at 1.70 to 2.81 Å, and lies 1.3 Å off the site.", "At a charge of 0 the defect can capture a hole from the valence-band top, which frees 2.70 eV. The atoms then move, by 7.1 amu^½ Å in mass-weighted distance, and give 1.75 eV to phonons, so the emission peaks at 0.95 eV. Of that relaxation, 0.40 eV is the correction for the cell's size, mostly for the ions' polarisation beyond it. The motion and its forces are only those within the cell. By the forces that set off that motion, the phonons' mean energy is 37 meV, and so the Huang–Rhys factor is 47. That makes the band 0.60 eV wide at half its height in the cold, and 0.77 eV at 300 K. The two states' parabolas cross 0.13 eV up, which is the classical barrier to capture without light. Any error in HSE06's gap passes into these energies. Stiff modes rule the phonons' mean energy, so the Huang–Rhys factor is a lower bound. The hole is taken from its band's edge, though by this method it first traps itself in this crystal, by 0.60 eV, which would lower the zero-phonon line by as much. In our tests in GaN, this method's emission peaks were 0.15 to 0.9 eV too low.", "F₂ and O₂ are taken as no richer than at 1000 K and 1 bar, and all else is at 0 K. With the Fermi level less than 1.00 eV above the valence-band top, or less than 0.54 eV below the conduction-band bottom, its energy is below zero, so it would form until it had pushed the Fermi level back.", "The charge 0 is stable by only 0.10 eV, which is within this method's error, so it may not be stable at all. Only the nearest neighbours are listed, so longer bonds may be left out. HSE06 often makes so wide a gap too narrow, by a few tenths of an eV or, in the widest, by over 2 eV, so levels may lie further from one edge or both than is given, and one just inside the true gap may be missed. The edges' error also passes into the formation energies of charged states, and of those with a shallow or localised carrier."]}, "run_times": {"this_property": ["Our DFT code, r²SCAN single point (10 atoms, 60 k-points): 7 s on 4 vCPUs (AMD EPYC).", "Our DFT code, HSE06 single point with band energies (10 atoms, 36 k-points, bands at 2 k-points): 23 s on 16 vCPUs (AMD EPYC).", "Our DFT code, r²SCAN single point with band energies (10 atoms, 144 k-points, bands at 4 k-points): 6 s on 4 vCPUs (AMD EPYC).", "Our DFT code, r²SCAN DFPT Γ-point phonons, permittivity and Born charges with their ground state (10 atoms, 60 k-points, further k-points of its own for the field's response): 18 s on 16 vCPUs (AMD EPYC).", "pydefect, finite-size charge corrections, 13 runs: 2 s each on 4 vCPUs (Intel Xeon), summing to 26 s.", "Its runs, timed or not, include those on the perfect crystal, and any on an element, but not those behind its hull of competing phases."]}}